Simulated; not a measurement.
{"formula": "C5H5N3O4", "space_group": "P2_1/c", "property": "electric field gradients and quadrupole couplings", "method": {"name": "r²SCAN+rVV10", "program": "dft", "known_error": "In our tests on 74 crystals, 83 quadrupole couplings of various elements lay typically 10% from the measured ones, and within 25% four times in five, though small ones can be far off."}, "notes": ["The gradients are for atoms at rest. Vzz is the tensor's principal value of largest size. A coupling is the size of eQVzz/h, for the isotope's tabulated quadrupole moment Q (Stone, IAEA, INDC(NDS)-0833, 2021). A site's number counts its element's sites in the structure's order.", "Our tests had no ²H, and no ¹⁴N in a molecule. Where water or a CH₃, NH₃ or NH₄ group turns, a measured coupling is an average, and can be far smaller.", "The remaining notes are on the crystal's structure and ground state.", "In a crystal of molecules, the gap in r²SCAN+rVV10 was typically 35 to 45% narrower than by G₀W₀ in our tests."], "caution": "Some of these results are doubtful; see the notes after them.", "structure": {"cell": {"a": 5.016, "b": 10.805, "c": 11.433, "beta": 97.72}, "sites": [["C", "4e", -0.0095, 0.0548, 0.327], ["C", "4e", 0.2121, 0.5358, 0.3776], ["C", "4e", 0.1804, 0.1697, 0.1701], ["C", "4e", 0.3736, 0.1849, 0.378], ["C", "4e", 0.3769, 0.219, 0.2631], ["H", "4e", 0.1275, 0.0447, 0.9166], ["H", "4e", 0.2704, 0.6044, 0.4456], ["H", "4e", 0.1894, 0.0816, 0.4945], ["H", "4e", 0.3835, 0.5078, 0.3353], ["H", "4e", 0.5174, 0.2195, 0.4491], ["O", "4e", 0.1767, 0.0157, 0.6408], ["O", "4e", 0.1664, 0.1896, 0.0648], ["O", "4e", 0.272, 0.6517, 0.6754], ["O", "4e", 0.3773, 0.6789, 0.8633], ["N", "4e", -0.0106, 0.0908, 0.2118], ["N", "4e", 0.1912, 0.1057, 0.4074], ["N", "4e", 0.4135, 0.6989, 0.7609]], "relaxed_in": "r²SCAN+rVV10", "starting_structure": "a measured one from the Crystallography Open Database"}, "values": {"sites": {"C1": {"Vzz_1e21_V_per_m2": 2.15, "asymmetry": 0.74}, "C2": {"Vzz_1e21_V_per_m2": 4.23, "asymmetry": 0.02}, "C3": {"Vzz_1e21_V_per_m2": 2.67, "asymmetry": 0.96}, "C4": {"Vzz_1e21_V_per_m2": 4.4, "asymmetry": 0.81}, "C5": {"Vzz_1e21_V_per_m2": 2.83, "asymmetry": 0.03}, "H1": {"Vzz_1e21_V_per_m2": 2.67, "asymmetry": 0.07, "isotope": "2H", "quadrupole_coupling_size_MHz": 0.185, "highest_NQR_line_MHz": 0.142}, "H2": {"Vzz_1e21_V_per_m2": 2.79, "asymmetry": 0.09, "isotope": "2H", "quadrupole_coupling_size_MHz": 0.193, "highest_NQR_line_MHz": 0.149}, "H3": {"Vzz_1e21_V_per_m2": 2.69, "asymmetry": 0.19, "isotope": "2H", "quadrupole_coupling_size_MHz": 0.186, "highest_NQR_line_MHz": 0.149}, "H4": {"Vzz_1e21_V_per_m2": 2.81, "asymmetry": 0.07, "isotope": "2H", "quadrupole_coupling_size_MHz": 0.195, "highest_NQR_line_MHz": 0.149}, "H5": {"Vzz_1e21_V_per_m2": 2.74, "asymmetry": 0.03, "isotope": "2H", "quadrupole_coupling_size_MHz": 0.189, "highest_NQR_line_MHz": 0.144}, "O1": {"Vzz_1e21_V_per_m2": -13.4, "asymmetry": 0.51, "isotope": "17O", "quadrupole_coupling_size_MHz": 8.28, "highest_NQR_line_MHz": 2.37}, "O2": {"Vzz_1e21_V_per_m2": -15.7, "asymmetry": 0.11, "isotope": "17O", "quadrupole_coupling_size_MHz": 9.71, "highest_NQR_line_MHz": 2.9}, "O3": {"Vzz_1e21_V_per_m2": -21.3, "asymmetry": 0.83, "isotope": "17O", "quadrupole_coupling_size_MHz": 13.2, "highest_NQR_line_MHz": 3.59}, "O4": {"Vzz_1e21_V_per_m2": -22.4, "asymmetry": 0.71, "isotope": "17O", "quadrupole_coupling_size_MHz": 13.9, "highest_NQR_line_MHz": 3.85}, "N1": {"Vzz_1e21_V_per_m2": -6.86, "asymmetry": 0.14, "Vzz_axis": "at 89° to its shortest bond (to C)", "isotope": "14N", "quadrupole_coupling_size_MHz": 3.39, "highest_NQR_line_MHz": 2.66}, "N2": {"Vzz_1e21_V_per_m2": -4.94, "asymmetry": 0.65, "Vzz_axis": "at 89° to the line to its nearest atom, an H", "isotope": "14N", "quadrupole_coupling_size_MHz": 2.44, "highest_NQR_line_MHz": 2.23}, "N3": {"Vzz_1e21_V_per_m2": -1.73, "asymmetry": 0.35, "Vzz_axis": "at 61° to its shortest bond (to O)", "isotope": "14N", "quadrupole_coupling_size_MHz": 0.855, "highest_NQR_line_MHz": 0.715}}}, "ground_state": {"method": "r²SCAN+rVV10", "program": "dft", "energy_above_hull_meV_per_atom": 341, "magnetic_order": "none"}, "notes_on_the_results": {"notes": ["By Löwdin's projections, N1's p orbital along the axis of Vzz holds 1.52 electrons, and the two across it 1.19 each on average; N2's p orbital along the axis of Vzz holds 1.49 electrons, and the two across it 1.25 each on average; N3's p orbital along the axis of Vzz holds 1.12 electrons, and the two across it 1.07 each on average. These counts move charge from anions to cations, so they compare only between sites with like neighbours, and to about 0.03 electron. In our tests such counts followed large changes of a gradient, but not always those of about 10%.", "Where the asymmetry is near 1, Vzz's sign and axis say little.", "The remaining notes are on the crystal's structure and ground state.", "The crystal's relaxation moved far from the starting structure.", "Its volume ends 9% smaller and its cell's a ends 13% shorter than in the measured structure from which it began. The calculation leaves out thermal and zero-point expansion."]}, "run_times": {"this_property": ["r²SCAN+rVV10 single point with electric field gradients (68 atoms, 72 k-points): 25 s on 16 vCPUs (Intel Xeon).", "r²SCAN+rVV10 single point (68 atoms, 72 k-points): 34 s on 16 vCPUs (Intel Xeon).", "Together these used 16 vCPU-minutes."]}}